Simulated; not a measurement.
{"formula": "VS", "space_group": "P-6m2", "property": "orbital make-up of the electronic states", "method": {"name": "r²SCAN, with Löwdin's projections of the states", "program": "our DFT code", "known_error": "In our tests on 61 crystals, our DFT code and VASP agreed within 0.05 eV on a centre and 1 point on a share nine times in ten, but another choice of orbitals often changes a share by 10 to 60% of itself, and typically moves a centre by 0.1 eV, or by 0.3 for an early metal's d and 0.7 for a metal's p."}, "notes": ["Our DFT code projects the states on free atoms' orbitals, made orthogonal by Löwdin's method, and our own script averages over energy, so counts and shares are approximate.", "A shell's centre is the mean energy of the middle 80% of its filled states, over all its element's atoms, and its marks are the means around their 10% and 90% points. Its count includes its share of the bonds, so a formally empty shell has one too.", "Energies are from the Fermi level, and states are counted down to −17 eV. A shell may have gaps between its marks, so its centre is a mean and needn't be a level. Weight in a distant band can pull a mark far out, and the centre too.", "Densities of states are of both spins, and are converged to about 5%, except beside narrow peaks and in dips. Those at the Fermi level are averaged over about 0.1 eV, so beside a steep edge they take in its tail.", "The rest of the states lies in shells that aren't named, such as most elements' outer s, or in no orbital, as between the atoms. Most metals' empty p shells aren't projected on, so their neighbours' counts and shares take in part of that weight.", "The remaining notes are on the crystal's structure and ground state.", "Without a U, r²SCAN can turn an insulating sulfide or selenide with moments into a metal, as r²SCAN did GaV₄S₈ in our tests, though most such metals had no gap in HSE06 either."], "caution": "The crystal's structure or ground state is in some doubt; see the notes after the results.", "values": {"filled_shells": {"V 3d": {"electrons_per_atom": 4.1, "centre_eV": -2.66, "lower_mark_eV": -7.5, "upper_mark_eV": -0.4}, "S 3p": {"electrons_per_atom": 4.5, "centre_eV": -6.06, "lower_mark_eV": -8.1, "upper_mark_eV": -4.1}}, "states_at_the_fermi_level_per_eV_per_atom": 0.72, "mean_states_per_eV_per_atom_in_ranges_from_the_fermi_level": {"−1.5 to 0 eV": 0.5, "−0.3 to 0 eV": 0.56, "0 to 0.3 eV": 0.63, "0 to 1.5 eV": 1.16}, "shares_at_the_fermi_level_percent": {"V 3d": 90, "S 3p": 6, "the rest": 4}, "states_at_the_fermi_level_per_eV_per_atom_of_its_element": {"V 3d": 1.29, "S 3p": 0.08}}, "structure": {"cell": {"a": 3.154, "c": 3.081}, "sites": [["V", "1a", 0, 0, 0], ["S", "1d", "1/3", "2/3", 0.5]], "relaxed_in": "r²SCAN", "starting_structure": "a calculated one from the Open Quantum Materials Database"}, "ground_state": {"method": "r²SCAN", "program": "our DFT code", "energy_above_hull_meV_per_atom": 312, "magnetic_order": "antiferromagnetic"}, "notes_on_the_results": {"notes": ["Within 1.5 eV of the Fermi level the density of states, per eV and atom and averaged over about 0.1 eV, is highest (1.85) at +1.05 eV. Within 1.5 eV of the Fermi level it is lowest (0.21) at −0.95 eV.", "The remaining notes are on the crystal's structure and ground state.", "The crystal lies 312 meV per atom above another structure of this formula, one from the Materials Project in space group P6_3/mmc.", "Another structure of this formula, one from the Materials Project in space group Cmcm, lies 312 meV per atom below the crystal.", "DFT often gives a metal weak moments that the real one lacks, so this one's may not be real.", "In its magnetic order, a distortion strains the crystal by up to 0.6%, which is averaged out in the structure that is given."]}, "run_times": {"this_property": ["Our DFT code, r²SCAN single point with density of states (4 atoms, 924 k-points, 5,292-point k-mesh for the density of states, spin-polarised): 27 s on 16 vCPUs (AMD EPYC)."]}}